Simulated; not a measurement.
{"material": "amorphous SiO₂/largely crystalline HfO₂ with an oxide layer of 50% Al and 50% Ga", "family": "dipole layers between amorphous silica and largely crystalline hafnia", "design": {"dopant": "Ga", "codopant": "Al", "share": 50}, "added_cations_1e14_per_cm2": {"Al": 3.63, "Ga": 3.63}, "method": "Learned potentials made this structure. NEP89 quenched the two films, and PET-MAD relaxed them, and then, with every mass set to 25 u, melted the middle of the stack at 5000 K, held it at 3200 K for 4.5 ps, cooled it to 1400 K in 9 ps and then to 100 K, and relaxed it. r²SCAN at 500 eV (PAW, Γ point, dipole correction) then relaxed it for up to 12 steps, towards 0.12 eV/Å. Atoms tagged 0 stayed where the potentials put them, and those tagged 2 moved as one body. The undoped stacks' and crystalline oxides' values were calculated beforehand in the DFT code, with the same PAW files. A threshold shift is the vacuum step of a blank, which is the same stack with a layer of HfO₂, less this stack's.", "check_against_measurements": "This method missed its check: for six elements, differences between mean shifts were 0.32 V off, where 0.25 was allowed and predicting no change gives 0.44. That supports a large change's direction, and not its size. The other quantities are unchecked. Measured with Al alone, in other stacks: +40 mV for each 10¹⁴/cm² (Suarez-Segovia et al., IEEE Electron Device Letters), and +0.12 V for 0.56 nm of its oxide (Zheng et al., IEEE Transactions on Electron Devices, 2022). No measured shift was compared for Ga.", "limits": "There is no silicon channel, gate metal or fixed charge, and the layer was put at the interface by hand. The potentials have no explicit long-range electrostatics. PET-MAD's energies favour large dipoles more than r²SCAN's do, so it probably exaggerates differences between layers. The slab's free faces can set its gap. The melt's height is fixed by an assumed volume for each oxide, which the added thickness mostly repeats.", "note": "This is one small glass. Its step scatters from glass to glass by 0.6 to 1.2 V, depending on the layer, so only the mean of many is a prediction. A state's shares are as the DFT code divides it among the atoms, and another division would give other shares.", "zero_of_the_shifts": "The blank only adds HfO₂ to HfO₂, which should shift nothing, yet its vacuum step lies 0.26 ± 0.05 V from that of the stack with no layer, for an unknown cause. So the zero of these shifts is unsure by about that much, and those from the blank were mostly more negative than the measured ones.", "threshold_shift_of_all_cells_V": {"mean": 0.173, "standard_error": 0.076, "cells": 128, "mean_from_the_stack_with_no_layer": 0.437}, "r2SCAN": {"vacuum_step_hafnia_less_silica_eV": -1.083, "slab_gap_eV": 3.991, "highest_filled_state_shares": {"O": 0.95, "Si": 0.0, "Hf": 0.05, "Al": 0.0, "Ga": 0.0}, "lowest_empty_state_shares": {"O": 0.57, "Si": 0.04, "Hf": 0.09, "Al": 0.05, "Ga": 0.26}, "threshold_shift_V": -0.34, "largest_force_left_eV_per_angstrom": 0.055, "dopants": {"Al": {"effective_coordination_number": 4.18, "oxygen_bond_angstrom": 1.814, "share_of_its_oxygens_on_Si": 0.62, "share_of_its_oxygens_on_Hf": 0.38}, "Ga": {"effective_coordination_number": 4.1, "oxygen_bond_angstrom": 1.89, "share_of_its_oxygens_on_Si": 0.38, "share_of_its_oxygens_on_Hf": 0.62}}, "Si_O_Si_bridges": 40, "oxygens_on_one_Si": 17, "O_O_bonds": 0}, "structure_from_the_learned_potentials": {"cell_angstrom": [10.5, 10.5, 28.0], "elements": "O O Si O O O O O O Si Si O Si Si Si O O O Si O O O Si O O O Si Si O O Si O O O Si O Si O O Si O O O O O Si O Si O Si Si O O Si Si Si O O O O O Si O O O O Si Si O O O O Hf Hf O Hf O O Hf O Hf O O Hf Hf O Hf O Hf O O O O O O Hf O O O O O Hf O Hf O O Hf Hf O O Hf O O O O O O O O O Hf O O O O Hf O O Hf Hf Hf O O Hf O Hf Hf O O O O O Hf O Al Ga O Ga Ga O O O O O Al O O O Ga O O Al Al O", "tags": "10000100011111010100010000011110100100011101110110011100100100010010101011121212111122212122221111112211112121212221212212112212111122222222112211111111111111111111", "positions_angstrom": [[8.027, 10.068, 14.218], [2.27, 1.735, 8.266], [4.449, 5.534, 6.068], [8.019, 7.15, 5.076], [8.524, 3.012, 6.3], [0.27, 4.988, 10.394], [5.318, 6.712, 5.327], [0.569, 9.319, 8.516], [6.514, 10.289, 7.566], [3.08, 0.778, 9.394], [0.459, 7.721, 12.001], [5.92, 9.031, 9.744], [1.686, 2.152, 11.361], [1.625, 4.649, 15.646], [6.81, 8.898, 8.383], [8.722, 4.584, 13.741], [5.598, 1.404, 5.703], [8.348, 8.995, 8.989], [6.651, 0.181, 5.968], [6.735, 7.722, 7.274], [9.37, 0.597, 7.719], [5.964, 4.986, 14.77], [8.494, 4.187, 7.413], [1.124, 5.967, 8.191], [9.398, 8.479, 6.767], [2.342, 7.92, 7.045], [1.857, 1.486, 6.678], [9.898, 3.663, 10.064], [4.605, 0.869, 9.989], [9.685, 6.768, 12.398], [7.843, 4.078, 12.379], [7.057, 4.287, 8.113], [4.462, 7.287, 13.518], [2.818, 5.676, 5.974], [5.484, 4.293, 8.458], [3.721, 5.05, 12.416], [4.62, 2.615, 6.201], [8.17, 0.663, 5.531], [8.886, 5.684, 6.997], [5.397, 10.182, 10.827], [0.851, 7.502, 10.46], [4.328, 9.343, 11.784], [1.88, 10.378, 6.446], [1.715, 2.116, 12.963], [2.765, 3.232, 10.803], [1.279, 6.074, 9.775], [4.791, 5.529, 7.664], [1.566, 1.856, 14.572], [6.488, 0.344, 11.817], [1.972, 9.331, 7.68], [1.638, 6.504, 6.725], [8.567, 3.743, 10.982], [0.238, 2.434, 10.68], [4.284, 8.975, 13.354], [9.27, 1.555, 6.396], [6.573, 7.714, 5.654], [2.814, 5.785, 10.13], [0.367, 1.914, 6.119], [4.869, 4.063, 5.468], [6.796, 5.259, 12.057], [4.868, 2.918, 7.802], [9.285, 6.987, 6.114], [3.149, 9.836, 8.672], [7.208, 7.624, 13.963], [9.59, 3.572, 8.441], [6.321, 9.27, 5.181], [3.638, 4.594, 10.874], [9.541, 9.507, 8.023], [2.14, 0.74, 10.72], [3.066, 2.214, 5.881], [5.017, 4.375, 10.016], [0.346, 6.641, 5.723], [6.693, 6.827, 17.768], [8.467, 4.332, 18.683], [10.103, 0.337, 19.351], [3.187, 0.671, 21.387], [6.699, 0.443, 19.234], [8.437, 9.763, 20.908], [4.853, 9.59, 18.814], [6.686, 7.358, 22.922], [6.751, 1.694, 17.382], [6.583, 1.627, 15.209], [10.227, 5.675, 19.213], [4.854, 4.063, 18.913], [10.187, 5.919, 21.398], [3.183, 4.545, 22.872], [8.44, 3.254, 22.495], [2.998, 3.118, 19.149], [4.938, 8.506, 22.492], [5.19, 5.352, 17.409], [1.438, 7.035, 21.106], [4.936, 1.79, 21.102], [4.937, 7.037, 21.104], [3.185, 9.795, 22.855], [7.847, 3.357, 16.699], [8.358, 9.638, 18.797], [2.39, 3.895, 16.97], [5.705, 10.195, 17.01], [8.581, 0.634, 17.357], [8.098, 8.409, 16.959], [10.185, 7.357, 22.921], [3.187, 5.918, 21.398], [9.893, 7.426, 14.903], [1.54, 4.641, 18.771], [2.934, 1.675, 15.411], [1.759, 7.465, 12.949], [6.686, 5.921, 21.395], [2.983, 1.945, 17.427], [10.191, 2.105, 22.915], [4.893, 2.488, 17.478], [8.437, 8.509, 22.493], [6.551, 8.358, 19.021], [8.442, 4.513, 20.915], [1.441, 1.789, 21.096], [1.432, 9.761, 20.908], [10.207, 3.214, 18.448], [6.689, 9.801, 22.864], [3.315, 0.484, 19.081], [4.942, 9.762, 20.909], [10.192, 4.547, 22.873], [1.478, 9.535, 18.631], [3.187, 2.101, 22.922], [0.784, 5.623, 16.736], [10.133, 8.416, 18.718], [4.933, 4.511, 20.916], [4.936, 3.254, 22.497], [5.448, 9.863, 14.073], [6.688, 4.548, 22.866], [1.102, 9.12, 14.65], [6.642, 9.142, 15.535], [10.019, 7.2, 17.108], [3.178, 5.644, 19.285], [8.436, 7.038, 21.104], [10.189, 0.67, 21.388], [6.687, 2.108, 22.918], [1.437, 8.505, 22.493], [6.687, 0.672, 21.39], [3.19, 7.355, 22.924], [10.186, 9.799, 22.863], [8.438, 1.789, 21.102], [3.2, 8.53, 18.522], [1.278, 0.756, 17.496], [1.44, 3.254, 22.494], [1.437, 4.51, 20.913], [2.809, 6.1, 13.483], [10.135, 1.5, 17.898], [1.024, 8.643, 16.609], [8.778, 8.474, 13.544], [7.168, 3.457, 14.968], [1.118, 5.332, 14.124], [6.818, 3.114, 18.966], [7.238, 2.726, 13.116], [6.758, 5.603, 19.34], [2.968, 9.323, 14.215], [6.812, 0.842, 13.512], [10.391, 9.114, 12.715], [0.861, 3.191, 15.215], [8.405, 5.884, 17.298], [6.112, 6.266, 13.357], [5.56, 7.458, 16.116], [3.146, 5.545, 15.207], [9.95, 5.846, 13.884], [4.781, 5.822, 15.804], [0.657, 0.505, 14.732]]}, "structure_after_r2SCAN": {"cell_angstrom": [10.5, 10.5, 28.0], "elements": "O O Si O O O O O O Si Si O Si Si Si O O O Si O O O Si O O O Si Si O O Si O O O Si O Si O O Si O O O O O Si O Si O Si Si O O Si Si Si O O O O O Si O O O O Si Si O O O O Hf Hf O Hf O O Hf O Hf O O Hf Hf O Hf O Hf O O O O O O Hf O O O O O Hf O Hf O O Hf Hf O O Hf O O O O O O O O O Hf O O O O Hf O O Hf Hf Hf O O Hf O Hf Hf O O O O O Hf O Al Ga O Ga Ga O O O O O Al O O O Ga O O Al Al O", "tags": "10000100011111010100010000011110100100011101110110011100100100010010101011121212111122212122221111112211112121212221212212112212111122222222112211111111111111111111", "positions_angstrom": [[8.034, 10.012, 14.038], [2.27, 1.735, 8.266], [4.449, 5.534, 6.068], [8.019, 7.15, 5.076], [8.524, 3.012, 6.3], [0.319, 4.947, 10.401], [5.318, 6.712, 5.327], [0.569, 9.319, 8.516], [6.514, 10.289, 7.566], [3.086, 0.779, 9.374], [0.462, 7.704, 11.897], [5.893, 9.001, 9.714], [1.674, 2.127, 11.276], [1.629, 4.57, 15.467], [6.81, 8.898, 8.383], [8.704, 4.575, 13.614], [5.598, 1.404, 5.703], [8.346, 8.999, 8.992], [6.651, 0.181, 5.968], [6.735, 7.722, 7.274], [9.37, 0.597, 7.719], [5.946, 4.948, 14.606], [8.494, 4.187, 7.413], [1.124, 5.967, 8.191], [9.398, 8.479, 6.767], [2.342, 7.92, 7.045], [1.857, 1.486, 6.678], [9.92, 3.649, 10.037], [4.614, 0.891, 9.936], [9.673, 6.757, 12.266], [7.818, 4.078, 12.269], [7.057, 4.287, 8.113], [4.438, 7.261, 13.36], [2.818, 5.676, 5.974], [5.484, 4.293, 8.458], [3.745, 4.966, 12.373], [4.62, 2.615, 6.201], [8.17, 0.663, 5.531], [8.886, 5.684, 6.997], [5.371, 10.179, 10.76], [0.879, 7.488, 10.372], [4.271, 9.366, 11.69], [1.88, 10.378, 6.446], [1.666, 2.138, 12.864], [2.766, 3.19, 10.708], [1.31, 6.039, 9.761], [4.791, 5.529, 7.664], [1.518, 1.807, 14.445], [6.492, 0.322, 11.714], [1.972, 9.331, 7.68], [1.638, 6.504, 6.725], [8.573, 3.729, 10.903], [0.231, 2.385, 10.597], [4.26, 8.948, 13.248], [9.27, 1.555, 6.396], [6.573, 7.714, 5.654], [2.842, 5.761, 10.116], [0.367, 1.914, 6.119], [4.869, 4.063, 5.468], [6.793, 5.261, 11.907], [4.868, 2.918, 7.802], [9.285, 6.987, 6.114], [3.149, 9.836, 8.672], [7.21, 7.576, 13.8], [9.59, 3.572, 8.441], [6.321, 9.27, 5.181], [3.648, 4.54, 10.832], [9.541, 9.507, 8.023], [2.144, 0.703, 10.692], [3.066, 2.214, 5.881], [5.038, 4.342, 10.008], [0.346, 6.641, 5.723], [6.726, 6.732, 17.551], [8.495, 4.235, 18.444], [10.126, 0.265, 19.108], [3.221, 0.57, 21.15], [6.737, 0.349, 19.01], [8.471, 9.662, 20.671], [4.875, 9.477, 18.59], [6.72, 7.257, 22.685], [6.77, 1.606, 17.205], [6.591, 1.569, 15.044], [10.249, 5.599, 18.97], [4.874, 3.967, 18.689], [10.221, 5.818, 21.161], [3.217, 4.444, 22.635], [8.474, 3.153, 22.258], [3.014, 3.018, 18.928], [4.972, 8.405, 22.256], [5.22, 5.269, 17.208], [1.472, 6.934, 20.869], [4.97, 1.689, 20.865], [4.971, 6.936, 20.867], [3.219, 9.694, 22.618], [7.867, 3.287, 16.514], [8.392, 9.552, 18.578], [2.445, 3.812, 16.752], [5.72, 10.136, 16.815], [8.602, 0.542, 17.117], [8.135, 8.321, 16.774], [10.219, 7.256, 22.684], [3.221, 5.817, 21.162], [9.905, 7.368, 14.753], [1.569, 4.546, 18.545], [2.924, 1.626, 15.208], [1.743, 7.421, 12.858], [6.72, 5.82, 21.158], [3.016, 1.856, 17.222], [10.225, 2.004, 22.678], [4.92, 2.399, 17.27], [8.471, 8.408, 22.256], [6.572, 8.262, 18.8], [8.476, 4.412, 20.678], [1.475, 1.688, 20.859], [1.466, 9.66, 20.671], [10.24, 3.12, 18.211], [6.723, 9.7, 22.628], [3.347, 0.378, 18.866], [4.976, 9.661, 20.672], [10.226, 4.446, 22.636], [1.515, 9.445, 18.423], [3.221, 2.0, 22.685], [0.806, 5.537, 16.552], [10.161, 8.333, 18.547], [4.967, 4.41, 20.679], [4.97, 3.153, 22.26], [5.446, 9.806, 13.95], [6.722, 4.447, 22.63], [1.085, 9.071, 14.517], [6.675, 9.079, 15.373], [10.042, 7.103, 16.963], [3.209, 5.544, 19.046], [8.47, 6.937, 20.867], [10.223, 0.569, 21.152], [6.721, 2.006, 22.681], [1.471, 8.404, 22.256], [6.721, 0.571, 21.153], [3.224, 7.254, 22.687], [10.22, 9.698, 22.626], [8.472, 1.688, 20.865], [3.227, 8.428, 18.288], [1.318, 0.662, 17.283], [1.474, 3.153, 22.257], [1.471, 4.409, 20.676], [2.804, 6.062, 13.362], [10.166, 1.411, 17.636], [1.048, 8.554, 16.45], [8.774, 8.418, 13.365], [7.135, 3.413, 14.816], [1.118, 5.234, 13.938], [6.847, 3.016, 18.77], [7.206, 2.718, 12.972], [6.803, 5.51, 19.105], [2.954, 9.289, 14.124], [6.829, 0.807, 13.382], [10.393, 9.095, 12.58], [0.802, 3.122, 15.111], [8.432, 5.794, 17.064], [6.084, 6.24, 13.21], [5.564, 7.406, 15.935], [3.125, 5.526, 15.067], [9.956, 5.807, 13.743], [4.765, 5.784, 15.64], [0.618, 0.453, 14.588]]}, "run_times": ["melt and quench of 2 cells with the learned potential PET-MAD, 64 runs (164 atoms): 2,013 to 5,082 s each on 4 vCPUs (AMD EPYC, Intel Xeon).", "r²SCAN relaxation, 128 runs (164 atoms): 107 to 628 s each on 16 vCPUs (AMD EPYC, Intel Xeon).", "HSE06 single point, 4 runs (164 atoms): 346 to 918 s each on 16 vCPUs (AMD EPYC, Intel Xeon)."]}